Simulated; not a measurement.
{"material": "amorphous SiO₂/largely crystalline HfO₂ with an oxide layer of 50% La and 50% Sc", "family": "dipole layers between amorphous silica and largely crystalline hafnia", "design": {"dopant": "La", "codopant": "Sc", "share": 50}, "added_cations_1e14_per_cm2": {"La": 3.63, "Sc": 3.63}, "method": "Learned potentials made this structure. NEP89 quenched the two films, and PET-MAD relaxed them, and then, with every mass set to 25 u, melted the middle of the stack at 5000 K, held it at 3200 K for 4.5 ps, cooled it to 1400 K in 9 ps and then to 100 K, and relaxed it. r²SCAN at 500 eV (PAW, Γ point, dipole correction) then relaxed it for up to 12 steps, towards 0.12 eV/Å. Atoms tagged 0 stayed where the potentials put them, and those tagged 2 moved as one body. The undoped stacks' and crystalline oxides' values were calculated beforehand in the DFT code, with the same PAW files. A threshold shift is the vacuum step of a blank, which is the same stack with a layer of HfO₂, less this stack's.", "check_against_measurements": "This method missed its check: for six elements, differences between mean shifts were 0.32 V off, where 0.25 was allowed and predicting no change gives 0.44. That supports a large change's direction, and not its size. The other quantities are unchecked. Measured with Sc alone, in other stacks: −0.05 V for a whole film of its oxide, with fixed charge taken out (Adachi et al., ECS Transactions 11(4), 157, 2007).", "limits": "There is no silicon channel, gate metal or fixed charge, and the layer was put at the interface by hand. The potentials have no explicit long-range electrostatics. PET-MAD's energies favour large dipoles more than r²SCAN's do, so it probably exaggerates differences between layers. The slab's free faces can set its gap. The melt's height is fixed by an assumed volume for each oxide, which the added thickness mostly repeats.", "note": "This is one small glass. Its step scatters from glass to glass by 0.6 to 1.2 V, depending on the layer, so only the mean of many is a prediction. A state's shares are as the DFT code divides it among the atoms, and another division would give other shares.", "zero_of_the_shifts": "The blank only adds HfO₂ to HfO₂, which should shift nothing, yet its vacuum step lies 0.26 ± 0.05 V from that of the stack with no layer, for an unknown cause. So the zero of these shifts is unsure by about that much, and those from the blank were mostly more negative than the measured ones.", "threshold_shift_of_all_cells_V": {"mean": -0.437, "standard_error": 0.065, "cells": 128, "mean_from_the_stack_with_no_layer": -0.172}, "r2SCAN": {"vacuum_step_hafnia_less_silica_eV": -0.414, "slab_gap_eV": 4.016, "highest_filled_state_shares": {"O": 0.95, "Si": 0.0, "Hf": 0.05, "Sc": 0.0, "La": 0.0}, "lowest_empty_state_shares": {"O": 0.08, "Si": 0.01, "Hf": 0.0, "Sc": 0.05, "La": 0.87}, "threshold_shift_V": -1.225, "largest_force_left_eV_per_angstrom": 0.09, "dopants": {"La": {"effective_coordination_number": 4.93, "oxygen_bond_angstrom": 2.421, "share_of_its_oxygens_on_Si": 0.61, "share_of_its_oxygens_on_Hf": 0.44}, "Sc": {"effective_coordination_number": 4.38, "oxygen_bond_angstrom": 2.033, "share_of_its_oxygens_on_Si": 0.67, "share_of_its_oxygens_on_Hf": 0.27}}, "Si_O_Si_bridges": 40, "oxygens_on_one_Si": 16, "O_O_bonds": 0}, "HSE06_on_that_structure": {"vacuum_step_hafnia_less_silica_eV": -0.489, "slab_gap_eV": 5.456}, "structure_from_the_learned_potentials": {"cell_angstrom": [10.5, 10.5, 29.0], "elements": "O O Si O Si O Si O O O O Si O Si O O Si O O O O O O Si O O O O Si O O O Si Si Si O O Si O O Si O Si O O Si Si O O Si O Si Si O Si Si O O O O O O O O O O O Si O O Si Si O O Hf Hf O O O Hf Hf O O O O Hf Hf O Hf O Hf Hf O O O O O O O Hf Hf O O O O O O O O O Hf Hf O O O Hf Hf O O Hf O Hf O O O O Hf O Hf Hf O Hf Hf O O O O O Hf O Hf O O O Sc O Sc O La Sc O La O O O O La O O O La Sc O O", "tags": "00001100111011010101000000110000100001011011001110101111010001100100101011122122111212212221211121221111211112211212122221222111222112221212122111111111111111111111", "positions_angstrom": [[2.664, 7.051, 7.413], [5.564, 3.476, 7.885], [6.219, 0.589, 6.915], [2.446, 10.055, 8.825], [5.727, 2.538, 11.039], [8.079, 0.121, 10.393], [6.163, 3.412, 6.384], [1.375, 8.033, 5.38], [7.384, 8.392, 17.858], [6.698, 6.792, 10.016], [9.638, 8.755, 11.642], [8.824, 4.387, 7.202], [5.525, 2.773, 12.606], [2.259, 1.664, 14.117], [7.292, 1.156, 8.027], [0.305, 6.376, 11.901], [5.41, 6.345, 5.891], [4.093, 7.026, 9.827], [6.736, 7.254, 5.581], [0.075, 10.41, 9.801], [0.376, 8.959, 7.632], [8.032, 5.595, 7.882], [9.531, 3.603, 8.442], [0.558, 3.048, 8.464], [3.46, 4.846, 8.463], [6.916, 9.828, 6.18], [2.268, 2.662, 12.783], [4.352, 7.996, 14.081], [0.179, 8.973, 6.034], [4.008, 6.889, 5.197], [3.392, 2.081, 8.485], [5.607, 4.732, 5.567], [10.165, 5.486, 13.167], [7.649, 8.38, 6.372], [3.836, 6.4, 8.34], [9.908, 4.815, 6.062], [5.872, 1.86, 5.918], [9.519, 10.26, 11.002], [5.21, 6.528, 7.489], [1.096, 8.05, 10.014], [1.005, 6.905, 15.202], [7.77, 8.082, 7.983], [5.372, 7.135, 10.897], [9.267, 6.856, 9.806], [9.162, 8.438, 5.735], [3.307, 0.58, 7.862], [7.902, 6.805, 8.945], [0.683, 1.75, 14.601], [8.872, 6.055, 13.888], [0.934, 4.253, 5.956], [10.048, 3.995, 12.615], [4.21, 3.451, 8.748], [7.133, 1.208, 9.661], [9.27, 10.305, 15.139], [1.03, 9.353, 9.032], [5.587, 8.795, 13.364], [0.987, 2.714, 5.335], [4.583, 3.521, 10.356], [1.383, 4.032, 7.486], [1.86, 5.415, 5.323], [4.829, 0.07, 7.611], [1.015, 2.999, 10.005], [10.027, 0.718, 12.199], [2.594, 0.757, 6.407], [7.766, 3.491, 6.403], [7.262, 2.705, 10.398], [0.278, 0.039, 5.527], [2.464, 6.873, 5.793], [5.422, 8.551, 11.698], [0.528, 1.597, 7.716], [10.316, 7.476, 10.843], [1.073, 1.298, 6.186], [1.944, 8.289, 18.939], [8.436, 1.861, 17.392], [8.515, 5.033, 19.669], [2.48, 8.645, 23.383], [1.01, 8.648, 21.989], [2.9, 0.174, 18.914], [8.98, 8.656, 21.782], [2.482, 1.643, 23.382], [8.497, 8.656, 19.62], [0.994, 8.281, 14.381], [10.025, 6.906, 20.103], [1.334, 10.396, 23.803], [10.192, 3.394, 20.174], [2.481, 5.141, 23.38], [10.398, 3.394, 22.267], [2.688, 3.094, 19.384], [7.735, 5.146, 23.367], [3.779, 6.894, 23.752], [5.144, 6.895, 22.277], [4.207, 1.648, 19.568], [3.778, 10.394, 23.758], [1.94, 5.509, 18.918], [1.156, 10.294, 16.53], [1.73, 3.807, 16.66], [8.981, 1.645, 21.785], [5.596, 1.056, 10.291], [1.013, 5.144, 21.984], [5.142, 10.395, 22.279], [3.744, 4.96, 19.688], [9.954, 8.721, 18.172], [4.585, 8.353, 17.745], [10.334, 10.432, 20.167], [3.726, 8.649, 21.797], [7.444, 6.828, 19.795], [4.682, 6.853, 19.975], [5.023, 3.482, 20.2], [5.495, 10.337, 13.976], [6.256, 8.646, 21.983], [5.145, 3.394, 22.276], [0.951, 3.618, 18.541], [10.367, 6.887, 16.334], [6.258, 1.643, 21.99], [9.946, 5.057, 18.226], [10.4, 6.895, 22.265], [3.85, 8.801, 19.52], [9.031, 6.898, 23.735], [6.588, 10.393, 23.801], [7.733, 8.646, 23.368], [8.984, 5.147, 21.782], [6.113, 6.842, 18.075], [1.334, 3.395, 23.803], [9.03, 10.398, 23.745], [3.73, 1.642, 21.796], [5.007, 10.346, 20.194], [1.014, 10.132, 18.53], [4.048, 4.816, 14.435], [7.736, 1.644, 23.373], [10.396, 10.398, 22.27], [3.778, 3.391, 23.752], [3.228, 4.947, 16.234], [8.959, 1.563, 19.576], [6.258, 5.146, 21.982], [6.589, 3.399, 23.798], [1.337, 6.892, 23.798], [7.142, 5.007, 18.057], [9.029, 3.397, 23.738], [0.502, 6.881, 18.377], [3.73, 5.141, 21.796], [6.837, 3.051, 17.531], [1.012, 1.646, 21.988], [6.59, 6.897, 23.796], [7.794, 10.494, 19.666], [5.435, 1.846, 14.408], [2.409, 6.787, 16.061], [0.457, 2.521, 11.827], [6.456, 3.153, 15.519], [3.339, 9.247, 15.622], [10.1, 1.229, 16.267], [6.977, 8.081, 13.776], [3.23, 4.819, 12.394], [7.692, 3.138, 19.586], [3.548, 1.948, 15.046], [5.281, 1.93, 17.954], [4.473, 5.178, 17.759], [6.488, 5.622, 14.16], [5.178, 5.945, 11.995], [6.459, 6.653, 16.086], [2.312, 0.076, 13.73], [8.338, 8.219, 15.779], [0.305, 10.122, 13.911], [0.276, 1.645, 18.245], [1.013, 5.608, 14.172]]}, "structure_after_r2SCAN": {"cell_angstrom": [10.5, 10.5, 29.0], "elements": "O O Si O Si O Si O O O O Si O Si O O Si O O O O O O Si O O O O Si O O O Si Si Si O O Si O O Si O Si O O Si Si O O Si O Si Si O Si Si O O O O O O O O O O O Si O O Si Si O O Hf Hf O O O Hf Hf O O O O Hf Hf O Hf O Hf Hf O O O O O O O Hf Hf O O O O O O O O O Hf Hf O O O Hf Hf O O Hf O Hf O O O O Hf O Hf Hf O Hf Hf O O O O O Hf O Hf O O O Sc O Sc O La Sc O La O O O O La O O O La Sc O O", "tags": "00001100111011010101000000110000100001011011001110101111010001100100101011122122111212212221211121221111211112211212122221222111222112221212122111111111111111111111", "positions_angstrom": [[2.664, 7.051, 7.413], [5.564, 3.476, 7.885], [6.219, 0.589, 6.915], [2.446, 10.055, 8.825], [5.777, 2.547, 11.002], [8.08, 0.092, 10.395], [6.163, 3.412, 6.384], [1.375, 8.033, 5.38], [7.62, 8.268, 17.506], [6.711, 6.787, 9.978], [9.63, 8.655, 11.55], [8.824, 4.387, 7.202], [5.703, 2.777, 12.571], [2.458, 1.606, 13.872], [7.292, 1.156, 8.027], [0.383, 6.22, 11.702], [5.41, 6.345, 5.891], [4.077, 7.048, 9.8], [6.736, 7.254, 5.581], [0.056, 10.366, 9.77], [0.376, 8.959, 7.632], [8.032, 5.595, 7.882], [9.531, 3.603, 8.442], [0.558, 3.048, 8.464], [3.46, 4.846, 8.463], [6.916, 9.828, 6.18], [2.481, 2.676, 12.608], [4.387, 8.034, 13.935], [0.179, 8.973, 6.034], [4.008, 6.889, 5.197], [3.392, 2.081, 8.485], [5.607, 4.732, 5.567], [10.236, 5.356, 12.973], [7.649, 8.38, 6.372], [3.836, 6.4, 8.34], [9.908, 4.815, 6.062], [5.872, 1.86, 5.918], [9.52, 10.187, 10.984], [5.21, 6.528, 7.489], [1.141, 8.016, 9.966], [1.089, 6.828, 14.903], [7.77, 8.082, 7.983], [5.381, 7.151, 10.829], [9.31, 6.809, 9.72], [9.162, 8.438, 5.735], [3.307, 0.58, 7.862], [7.917, 6.801, 8.929], [0.858, 1.736, 14.292], [8.956, 5.989, 13.648], [0.934, 4.253, 5.956], [10.068, 3.852, 12.496], [4.21, 3.451, 8.748], [7.155, 1.188, 9.658], [9.364, 10.283, 14.878], [1.043, 9.339, 9.025], [5.653, 8.746, 13.197], [0.987, 2.714, 5.335], [4.618, 3.517, 10.34], [1.383, 4.032, 7.486], [1.86, 5.415, 5.323], [4.829, 0.07, 7.611], [1.039, 2.955, 9.987], [10.081, 0.623, 12.16], [2.594, 0.757, 6.407], [7.766, 3.491, 6.403], [7.298, 2.703, 10.334], [0.278, 0.039, 5.527], [2.464, 6.873, 5.793], [5.403, 8.599, 11.545], [0.528, 1.597, 7.716], [10.36, 7.409, 10.763], [1.073, 1.298, 6.186], [2.152, 8.161, 18.559], [8.551, 1.82, 17.061], [8.824, 4.918, 19.277], [2.762, 8.459, 22.959], [1.292, 8.462, 21.565], [3.143, -0.01, 18.328], [9.262, 8.47, 21.358], [2.764, 1.458, 22.958], [8.778, 8.519, 19.224], [0.975, 8.108, 13.97], [10.336, 6.709, 19.674], [1.616, 10.211, 23.379], [10.465, 3.213, 19.76], [2.763, 4.956, 22.956], [10.68, 3.209, 21.843], [2.895, 2.938, 19.075], [8.017, 4.961, 22.943], [4.061, 6.708, 23.328], [5.426, 6.71, 21.853], [4.393, 1.445, 19.133], [4.06, 10.209, 23.334], [2.314, 5.349, 18.292], [1.31, 10.149, 16.022], [1.986, 3.611, 16.263], [9.263, 1.46, 21.361], [5.619, 1.057, 10.283], [1.295, 4.958, 21.56], [5.424, 10.21, 21.855], [4.014, 4.755, 19.295], [10.211, 8.572, 17.762], [4.811, 8.18, 17.383], [10.607, 10.287, 19.735], [4.009, 8.464, 21.373], [7.736, 6.703, 19.463], [4.931, 6.674, 19.568], [5.3, 3.269, 19.736], [5.689, 10.267, 13.874], [6.538, 8.461, 21.559], [5.427, 3.209, 21.852], [1.207, 3.435, 18.129], [10.409, 6.744, 15.983], [6.54, 1.458, 21.566], [10.262, 4.883, 17.827], [10.682, 6.71, 21.841], [4.046, 8.615, 19.134], [9.313, 6.713, 23.311], [6.87, 10.208, 23.377], [8.015, 8.461, 22.944], [9.266, 4.962, 21.358], [6.386, 6.716, 17.749], [1.616, 3.21, 23.379], [9.312, 10.213, 23.321], [4.012, 1.457, 21.372], [5.196, 10.173, 19.767], [1.202, 9.99, 18.055], [4.118, 4.799, 14.284], [8.018, 1.459, 22.948], [10.678, 10.213, 21.846], [4.06, 3.205, 23.328], [3.34, 4.961, 16.083], [9.181, 1.437, 19.188], [6.54, 4.961, 21.558], [6.871, 3.213, 23.374], [1.619, 6.707, 23.374], [7.468, 4.927, 17.703], [9.311, 3.211, 23.314], [0.767, 6.736, 17.912], [4.012, 4.956, 21.372], [6.948, 3.0, 17.307], [1.294, 1.461, 21.564], [6.872, 6.712, 23.372], [8.05, 10.347, 19.286], [5.627, 1.768, 14.312], [2.422, 6.782, 15.86], [0.58, 2.38, 11.833], [6.662, 3.154, 15.29], [3.632, 9.397, 15.488], [10.13, 1.253, 15.884], [7.022, 7.948, 13.473], [3.181, 4.928, 12.287], [7.94, 3.033, 19.267], [3.72, 1.736, 14.869], [5.438, 1.715, 17.498], [4.83, 4.887, 17.41], [6.598, 5.383, 13.912], [5.194, 5.956, 11.904], [6.635, 6.524, 15.771], [2.476, 0.048, 13.392], [8.454, 8.122, 15.342], [0.554, 10.026, 13.806], [0.457, 1.494, 17.796], [1.116, 5.478, 13.943]]}, "run_times": ["melt and quench of 2 cells with the learned potential PET-MAD, 64 runs (164 atoms): 2,180 to 5,998 s each on 4 vCPUs (AMD EPYC, Intel Xeon).", "r²SCAN relaxation, 128 runs (164 atoms): 141 to 934 s each on 16 vCPUs (AMD EPYC, Intel Xeon).", "HSE06 single point, 4 runs (164 atoms): 595 to 769 s each on 16 vCPUs (AMD EPYC, Intel Xeon)."]}